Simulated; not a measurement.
{"formula": "Ba2SnOF6", "space_group": "Cc", "property": "second-order optical susceptibility", "method": {"name": "r²SCAN perturbation theory to third order, for the electrons at low frequency with the ions held", "program": "The DFT code, with our own scripts for the figures over directions", "known_error": "In our tests on 17 crystals with gaps over 1.5 eV in r²SCAN, a main entry was typically 15% from the one measured with infrared light and at worst 3 times it, in NaNO₂, and small entries were far rougher."}, "notes": ["The response has local fields but no excitons, and keeps r²SCAN's own gap, which is about 4.9 eV on its k-mesh, though a mesh can miss the band edges.", "d is half of χ⁽²⁾, in Voigt's notation with x along a, y along b and z normal to both. Symmetry, and Kleinman's at low frequency, gives the entries that aren't listed, and all change sign in the inverted crystal.", "A powder's d is Kurtz and Perry's root mean square over orientations, which ignores phase matching. The largest d is a size, without its sign.", "Miller's ratio is the powder's d over the cube of the mean linear susceptibility.", "Where a cation has a lone pair, as Pb, Bi and Sn can, r²SCAN can greatly overstate the polar distortion, as it did in PbTiO₃ and Sn₂P₂S₆.", "The values leave out spin–orbit coupling.", "The remaining notes are on the crystal's structure and ground state.", "The gap of a halide in r²SCAN is typically 25 to 35% too narrow, by our tests."], "values": {"powder_d_pm_per_V": 0.3, "largest_d_with_pump_and_harmonic_polarised_alike_pm_per_V": 0.48, "light_polarised_for_that_d": "at θ = 83° from z and φ = 125° from x", "d_pm_per_V": {"d12": 0.38, "d13": -0.21, "d32": -0.19, "d11": 0.12, "d31": 0.1, "d33": -0.03}, "refractive_indices_for_light_polarised": {"at θ = 56° from z and φ = 0° from x": 1.568, "along b": 1.579, "at θ = 34° from z and φ = 180° from x": 1.613}, "miller_ratio_pm_per_V": 0.087}, "structure": {"cell": {"a": 11.584, "b": 9.526, "c": 7.206, "beta": 126.39}, "sites": [["Ba", "4a", 0, 0.1172, 0], ["Ba", "4a", 0.2077, 0.3252, 0.6569], ["Sn", "4a", 0.3835, 0.0018, 0.5587], ["O", "4a", 0.3818, 0.0805, 0.8071], ["F", "4a", 0.0113, 0.1416, 0.379], ["F", "4a", 0.0715, 0.4003, 0.1879], ["F", "4a", 0.1883, 0.0905, 0.8976], ["F", "4a", 0.2838, 0.1834, 0.3826], ["F", "4a", 0.3218, 0.4603, 0.0492], ["F", "4a", 0.4918, 0.1723, 0.2355]], "relaxed_in": "r²SCAN", "starting_structure": "a guess, made by putting other elements into another crystal's structure, and relaxing or resizing it with learned potentials"}, "ground_state": {"method": "r²SCAN", "program": "dft", "energy_above_hull_meV_per_atom": 4, "magnetic_order": "none"}, "run_times": {"this_property": ["r²SCAN DFPT Raman tensors and χ⁽²⁾ with their ground state (20 atoms, 3×3×3 k-mesh, further k-points of its own for the field's response): 87 s on 16 vCPUs (Intel Xeon)."]}}